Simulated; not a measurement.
{"formula": "Hg3CdS4", "space_group": "I-42m", "property": "a calculation that gave no result", "of": {"calculation": "the electrons' response", "settings": {"functional": "hse06"}}, "method": {"name": "the electrons' response in HSE06, for the crystal as relaxed in r²SCAN+rVV10", "program": "dft"}, "notes": ["The remaining notes are on the crystal's structure and ground state.", "The ground state's two gaps alone don't show whether spin–orbit coupling has inverted the bands."], "caution": "The crystal's structure or ground state is in some doubt; see the notes after the results.", "structure": {"cell": {"a": 5.885, "c": 11.762}, "sites": [["Hg", "2a", 0, 0, 0], ["Hg", "4d", 0, 0.5, 0.25], ["Cd", "2b", 0, 0, 0.5], ["S", "8i", 0.2484, 0.2484, 0.3758]], "relaxed_in": "r²SCAN+rVV10", "starting_structure": "a calculated one from the Alexandria database"}, "ground_state": {"method": "r²SCAN+rVV10", "program": "dft", "energy_above_hull_meV_per_atom": 35, "magnetic_order": "none"}, "notes_on_the_results": {"notes": ["The electrons, or their response, did not reach self-consistency.", "The remaining notes are on the crystal's structure and ground state.", "In r²SCAN+rVV10, a gap as narrow as this crystal's is often half the real one, or less."]}, "run_times": {"this_calculation": ["HSE06 single point (8 atoms, 36 k-points): 34 s on 16 vCPUs (Intel Xeon).", "HSE06 DFPT permittivity and Born charges with their ground state, with its SCF unconverged, 2 runs (8 atoms, 36 k-points): 20 to 23 s each on 16 vCPUs (AMD EPYC).", "Together these used 21 vCPU-minutes."]}}